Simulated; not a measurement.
{"capacitor": "A film of polar (Pca2₁) Hf₀.₅Zr₀.₅O₂ (001), 8 cation planes thick, at the polar bulk's lattice, between TaN(001) electrodes", "model": "It's a periodic stack at 0 K, which starts as one domain with abrupt, coherent interfaces, though the search may move their outermost anions. One slab of the electrode joins the film's top to the next image's bottom, which shorts the capacitor. The cell's area is 52.8 Å², each plane has 4 of the film's cations, and the electrodes are strained onto it. The alloy is one ordered arrangement, with the same composition in every layer, so its gap can differ from a random alloy's. Unless a change is named, the film starts stoichiometric, with each face ending in half of a plane of O, one for each outermost cation. Polarisation is counted from the cubic fluorite's, with every O kept between its two planes of cations.", "method": "Plane-wave PAW DFT in VASP 6.6.1 at 520 eV, with 4 irreducible k-points, Gaussian smearing of 0.15 eV and no spin. For each face the learned potential PET-MAD proposed structures, from a basin-hopping search of the registry and the outermost atoms' places, at one orientation of the electrode. Where it found several low ones, they were ranked by three DFT steps each, in a film of 6 cation planes whose middle was held as in the bulk. The whole stack's atoms and its third cell vector were then relaxed in r²SCAN+rVV10, with PET-MAD proposing the steps. Every other method is a single point on that structure. A barrier is the distance from the Fermi level to the film's band edge, extrapolated to its outermost cations along the straight line of the electrostatic potential at its middle's atoms, whose slope is the field. In a polar (001) fluorite that line is fitted with a tail from each face, which falls to 31% a plane, so its field is the one that the middle would have without the faces' distortions. r²SCAN+rVV10's edges are those of a crystal that repeats the film's middle, on a Γ-centred mesh and without spin–orbit coupling. Each other method's edges are those, moved by its difference from r²SCAN+rVV10 in the bulk. r²SCAN+rVV10, PBEsol, LDA and RPBE, whose gaps are too small, are each self-consistent in the whole stack, as is TASK, whose gap is wider. The values with HSE06's edges keep r²SCAN+rVV10's potential and Fermi level in the stack. The polarisation is the Berry phase of the crystal that repeats the middle, and the displacement field adds the electrons' response to the film's field, by PBEsol's optical permittivity. A layer's offset is null where it lacks a fifth or more of the bulk's anions. A contact is a pair within 1.2 times the sum of its covalent radii, and isn't a bond where anions lie between two metals.", "known_errors": "These ideal interfaces miss our marks against measured ones, which are rough, oxidised and full of defects. Our 52 barriers with HSE06's edges are a mean of 0.6 eV (28%) off, counting three that we couldn't calculate as wholly wrong, and their changes between electrodes 0.47 eV (94%), with 71% of signs right. In GaN the Fermi level always came out too near the valence band, by up to 1.2 eV. In our own tests, HSE06 in the whole stack differed from its edges alone by a mean of 0.15 eV, and by up to 0.7 (25%). An electrode twice as thick moved two stacks' barriers by up to 0.07 eV (3%), and Quantum ESPRESSO matched VASP's PBEsol barriers to a mean of 0.01 eV (under 1%). The barriers' changes on switching also miss our mark. Eight are a mean of 0.7 eV (130%) from measured ones, which is worse than guessing no change. SrRuO₃'s screening length on BaTiO₃ is 2.1 and 3.4 times two measured ones. An electrode twice as thick moved two stacks' changes by 0.05 eV (14 and 10%). Faces of nearly the same energy can have very different barriers, and the search can miss a lower one. Between HfO₂, Hf₀.₅Zr₀.₅O₂ and ZrO₂ on one electrode, beyond the usual shift between those films, 30% of the barriers differed by over 0.25 eV (14% of their mean), and the worst by 2.5 eV, which can reverse the change on switching. So such a difference may come from the face that was found, and not from the film or electrode.", "numerical_checks": "The relaxation took 17 DFT points, and left a largest force of 0.022 eV/Å. With the faces' tails fitted, r²SCAN+rVV10's voltage across the film, as the top's barrier less the bottom's, is -0.52 V, where a plain line gives -0.36. A single point with spin ended with no moment over 0.05 µB. A finer k-mesh moves PBEsol's barriers by up to 0.003 eV (0.1% of its gap), and the voltage across the film from -0.429 to -0.430 V (by 0%).", "doubts": ["The electrode is strained by up to 6.9%."], "the_film's_bulk": {"lattice": "stress-free", "atoms_in_its_cell": 12, "that_cell's_r²SCAN+rVV10_edges_A": [5.245, 5.035, 5.057], "angles_deg": [90.0, 90.0, 90.0], "gaps_eV": {"r²SCAN+rVV10": 4.59, "PBEsol": 4.03, "LDA": 3.97, "RPBE": 4.14, "TASK": 5.33, "HSE06": 5.75}, "the_polar_phase's_r²SCAN+rVV10_polarisation_across_the_film_uC_per_cm2": 54.7, "its_PBEsol_optical_permittivity": 5.22}, "the_electrodes": {"crystal": "rock-salt TaN", "face": "TaN(001)", "r²SCAN+rVV10_bulk_a_b_c_A": [4.387, 4.387, 4.387], "principal_strains_to_fit_the_film_percent": [6.9, 2.6], "atomic_planes": 5, "atoms_in_its_first_plane": {"Ta": 5, "N": 5}}, "on_switching": {"about": "The downward state is the upward one inverted. Each polarity has its own lowest interfaces, so these include any change in their bonding or registry, which a real electrode may not follow. The effective screening length is ε₀ times the barrier's change over the displacement field's, and is negative where that bonding outweighs the imperfect screening.", "either_electrode": {"electron_barrier_with_the_polarisation_pointing_away_less_towards_it_eV": {"r²SCAN+rVV10": 0.52, "PBEsol": 0.43, "LDA": 0.44, "RPBE": 0.44, "TASK": 0.61, "the_methods_agree_in_sign": "yes", "PBEsol_on_a_finer_k-mesh": 0.43}, "r²SCAN+rVV10_effective_screening_length_A": 0.047}}, "polarised_upwards": {"outcome": "It stays polar, with 92% of the bulk's polarisation across its middle.", "between_the_outermost_cation_planes_A": 18.08, "barriers_at_the_bottom_and_top_eV": {"HSE06's edges on r²SCAN+rVV10's line-up": {"for_electrons": [1.88, 1.36], "for_holes": [3.88, 4.4]}, "r²SCAN+rVV10": {"for_electrons": [1.46, 0.94], "for_holes": [3.14, 3.67]}, "PBEsol": {"for_electrons": [1.26, 0.83], "for_holes": [2.78, 3.21]}, "LDA": {"for_electrons": [1.26, 0.82], "for_holes": [2.73, 3.17]}, "RPBE": {"for_electrons": [1.29, 0.85], "for_holes": [2.86, 3.3]}, "TASK": {"for_electrons": [1.72, 1.11], "for_holes": [3.61, 4.23]}, "PBEsol_on_a_finer_k-mesh": {"for_electrons": [1.26, 0.83], "for_holes": [2.77, 3.2]}}, "upward_field_in_the_film_MV_per_cm": {"r²SCAN+rVV10": -2.9, "PBEsol": -2.4, "LDA": -2.5, "RPBE": -2.4, "TASK": -3.4}, "r²SCAN+rVV10_in_the_middle": {"upward_polarisation_of_its_structure_at_no_field_uC_per_cm2": 50.1, "upward_displacement_field_uC_per_cm2": 48.8, "strain_across_the_film_percent": 0.2}, "r²SCAN+rVV10_cation_planes_from_the_bottom": {"height_A": [0.0, 2.88, 5.4, 7.94, 10.47, 13.0, 15.54, 18.08], "cations'_offset_above_their_layer's_anions_A": [null, 0.39, 0.27, 0.27, 0.27, 0.26, 0.26, null], "that_offset_in_the_bulk_A": [0.29, 0.29, 0.29, 0.29, 0.29, 0.29, 0.29, 0.29], "states_at_the_Fermi_level_per_eV_and_cation": [0.032, 0.0015, 0.00015, 3e-05, 0.00012, 0.0015, 0.022, 0.1], "nearest_phase_of_each_pair_of_neighbouring_layers": ["polar upwards, but distorted", "polar upwards", "polar upwards", "polar upwards", "polar upwards", "polar upwards", "polar upwards"], "cations'_mean_Bader_charge_e": [2.62, 2.66, 2.67, 2.67, 2.67, 2.67, 2.66, 2.44]}, "r²SCAN+rVV10_interfaces": {"bottom": {"outermost_cations_to_the_electrode's_first_plane_A": 2.72, "that_plane's_buckling_A": 0.4, "outermost_non-metals'_heights_beyond_those_cations_A": {"O": [0.78, 0.79, 0.8, 0.89]}, "contacts_from_the_film_to_the_electrode": [{"pair": "O–Ta", "per_nm2": 9.5, "shortest_and_mean_A": [2.02, 2.06]}, {"pair": "Hf–N", "per_nm2": 3.8, "shortest_and_mean_A": [2.18, 2.53]}, {"pair": "Zr–N", "per_nm2": 1.9, "shortest_and_mean_A": [2.34, 2.34]}, {"pair": "Hf–Ta", "per_nm2": 13.3, "shortest_and_mean_A": [3.2, 3.53]}, {"pair": "Zr–Ta", "per_nm2": 11.4, "shortest_and_mean_A": [3.32, 3.51]}], "the_film_is_reconstructed_here": "Its outermost cations lie up to 2.2 Å from the bulk's sites, and its atoms under the outermost cations lie up to 1.9 Å from the bulk's sites.", "Bader_charge_of_the_electrode's_nearer_half_e_per_nm2": 2.05, "outermost_non-metals'_mean_Bader_charges_e": {"O": -1.33}, "search": "PET-MAD relaxed 192 structures, and DFT tried 4. In J/m² over the chosen one they had 0.00, 0.32, 0.24, 0.33 in r²SCAN+rVV10, roughly, and 0.00, 0.18, 0.23, 0.25 on PET-MAD."}, "top": {"outermost_cations_to_the_electrode's_first_plane_A": 2.41, "that_plane's_buckling_A": 0.41, "outermost_non-metals'_heights_beyond_those_cations_A": {"O": [0.46, 0.5, 0.51, 0.53]}, "contacts_from_the_film_to_the_electrode": [{"pair": "O–Ta", "per_nm2": 7.6, "shortest_and_mean_A": [2.03, 2.06]}, {"pair": "Zr–N", "per_nm2": 3.8, "shortest_and_mean_A": [2.27, 2.37]}, {"pair": "Hf–N", "per_nm2": 3.8, "shortest_and_mean_A": [2.28, 2.29]}, {"pair": "Hf–Ta", "per_nm2": 13.3, "shortest_and_mean_A": [3.07, 3.4]}, {"pair": "Zr–Ta", "per_nm2": 15.1, "shortest_and_mean_A": [3.14, 3.49]}], "Bader_charge_of_the_electrode's_nearer_half_e_per_nm2": -0.6, "outermost_non-metals'_mean_Bader_charges_e": {"O": -1.34}, "search": "PET-MAD relaxed 192 structures, and DFT tried 4. In J/m² over the chosen one they had 0.03, 0.00, 0.11, 0.18 in r²SCAN+rVV10, roughly, and -0.13, 0.00, 0.06, 0.07 on PET-MAD."}}, "r²SCAN+rVV10_structure": {"formula": "O64Zr16Hf16Ta25N25", "cell_A": [[5.247, 5.035, 0.0], [-5.244, 5.035, 0.0], [1.656, 0.516, 31.768]], "only_these_atoms_are_printed": "those from 0.7 Å inside the outermost cations' planes to 3.7 Å outside", "atoms_x_y_z_A": "Ta 0.71 5.24 -2.86; Ta 1.26 8.62 -2.82; Ta 3.49 4.34 -2.80; Ta -1.05 2.24 -2.77; Ta -2.99 6.23 -2.76; N -1.97 4.31 -2.76; N -0.70 7.15 -2.71; N 2.35 6.37 -2.65; N 1.30 3.21 -2.61; N 0.12 0.41 -2.46; O 0.24 5.14 -0.89; O 3.46 4.00 -0.80; O 0.92 8.44 -0.79; O -0.93 2.57 -0.78; O -2.66 6.54 -0.66; Hf -0.66 6.95 -0.54; Zr 1.14 3.19 -0.28; Hf 5.00 4.99 0.35; Zr -2.67 2.72 0.47; Zr -2.91 5.60 18.02; Hf -0.61 2.09 18.02; Hf 0.46 7.74 18.12; Zr 2.71 4.39 18.15; O 5.08 4.99 18.54; O 1.31 2.58 18.58; O 1.82 6.19 18.59; O -1.29 6.80 18.61; N -1.20 1.99 20.22; N -0.06 4.74 20.30; N 2.89 4.14 20.40; N 0.62 7.95 20.41; N -3.27 5.79 20.46; Ta -0.13 0.13 20.60; Ta -1.94 3.96 20.60; Ta 0.90 2.77 20.61; Ta -1.14 6.61 20.63; Ta 1.60 5.95 20.64"}}, "run_times": ["r²SCAN+rVV10 relaxation of the film's bulk crystal in VASP (12 atoms): 974 s on 32 vCPUs (AMD EPYC).", "r²SCAN+rVV10, PBEsol, LDA, RPBE, TASK band edges of the film's bulk crystal in VASP (12 atoms): 110 s on 32 vCPUs (AMD EPYC).", "HSE06 band edges of the film's bulk crystal in VASP (12 atoms): 2,856 s on 32 vCPUs (AMD EPYC).", "r²SCAN+rVV10 Berry phases and PBEsol optical permittivity of the film's bulk crystal in VASP (12 atoms): 1,084 s on 32 vCPUs (AMD EPYC).", "r²SCAN+rVV10 relaxation of an electrode's bulk crystal in VASP (8 atoms): 528 s on 16 vCPUs (AMD EPYC).", "search for an interface's structure with the learned potential PET-MAD, 2 runs (98 atoms): 544 to 757 s each on 32 vCPUs (AMD EPYC).", "first relaxation of a capacitor with the learned potential PET-MAD, 8 runs (122 to 146 atoms): 16 to 23 s each on 8 vCPUs (AMD EPYC, Intel Xeon).", "r²SCAN+rVV10 relaxation of a capacitor in VASP, with steps from PET-MAD, 10 runs (122 to 146 atoms): 2,017 to 4,532 s each on 32 vCPUs (AMD EPYC).", "r²SCAN+rVV10 single point of a capacitor in VASP, with Bader charges by critic2 (146 atoms): 1,100 s on 32 vCPUs (Intel Xeon).", "PBEsol, LDA, RPBE single points of a capacitor in VASP (146 atoms): 1,860 s on 32 vCPUs (AMD EPYC).", "PBEsol single point of a capacitor in VASP (146 atoms): 1,292 s on 32 vCPUs (AMD EPYC).", "r²SCAN+rVV10 single point of a capacitor with spin in VASP (146 atoms): 4,141 s on 32 vCPUs (AMD EPYC).", "TASK single point of a capacitor in VASP (146 atoms): 1,283 s on 32 vCPUs (AMD EPYC).", "r²SCAN+rVV10 band edges and Berry phase of a crystal that repeats the film's middle in VASP (12 atoms): 112 s on 32 vCPUs (AMD EPYC)."]}